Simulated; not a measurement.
{"formula": "In4As3P", "space_group": "Pmm2", "property": "phonon spectrum", "method": {"name": "harmonic phonons by finite displacements in r²SCAN+rVV10", "program": "The DFT code for the forces and phonopy 4.13 for the interpolation, with our own scripts for the force constants and sums", "known_error": "In our tests of r²SCAN on insulators without moments, the highest optical frequency at Γ, without any longitudinal shift, was typically 1.3% from the measured one (91 crystals) and the entropy at 298 K 1.2% (62), with nine in ten within about 6 and 4%, but one soft polar mode was 30% too low."}, "notes": ["The force constants are from frozen waves at 12 distinct wavevectors, on a superlattice that is at least 12 Å across.", "The LO–TO splitting is from Born charges and ε∞ found by perturbation theory with r²SCAN.", "The optical frequencies at Γ are without the shift of the longitudinal modes.", "The sums over the modes are given whether or not the crystal survives to each temperature, and leave out anharmonicity and thermal expansion.", "An instability between the calculated wavevectors could be missed, as could a weak one to a uniform strain.", "The Debye temperature is that of a Debye spectrum with the same mean frequency, and can lie far from the usual one, which rests on the sound waves.", "The dispersion's lines are in the reciprocal axes of the conventional cell, and run from Γ up to the wave that doubles the primitive cell. A point with * is interpolated, which is least sure for the lowest branches, and can make a real mode imaginary. At ζ = 0 the longitudinal modes have their shift for that direction.", "Wavevectors q are in the reciprocal axes of the conventional cell."], "caution": "The crystal's structure or ground state is in some doubt; see the notes after the results.", "values": {"has_imaginary_modes": false, "highest_frequency_cm-1": 325, "optical_frequencies_at_gamma_cm-1": [50, 51, 54, 59, 75, 76, 128, 130, 172, 202, 208, 212, 215, 215, 217, 217, 224, 224, 300, 308, 312], "highest_longitudinal_frequency_at_gamma_cm-1": 322, "frequencies_at_zone_boundary_cm-1": {"q = (0, 1/2, 0)": [33, 34, 47, 48, 53, 60, 76, 78, 78, 84, 155, 158, 196, 202, 214, 215, 216, 216, 225, 230, 234, 300, 308, 325], "q = (1/2, 0, 1/2)": [43, 44, 45, 45, 68, 69, 80, 85, 150, 152, 155, 157, 193, 194, 213, 216, 216, 217, 220, 223, 225, 308, 309, 313], "q = (0, 0, 1/2)": [43, 44, 44, 45, 49, 49, 54, 56, 104, 110, 155, 157, 211, 213, 214, 215, 215, 217, 217, 220, 232, 300, 308, 316], "q = (0, 1/2, 1/2)": [45, 46, 47, 55, 56, 56, 58, 60, 123, 123, 128, 130, 212, 212, 215, 216, 216, 216, 219, 226, 228, 300, 312, 316], "q = (1/2, 0, 0)": [51, 51, 53, 54, 56, 58, 76, 76, 128, 130, 172, 173, 203, 206, 207, 213, 215, 215, 219, 225, 225, 307, 311, 316], "q = (1/2, 1/2, 1/2)": [56, 57, 59, 60, 72, 73, 76, 78, 141, 141, 144, 147, 197, 201, 208, 212, 215, 217, 222, 226, 229, 308, 313, 315], "q = (1/2, 1/2, 0)": [58, 59, 60, 63, 63, 69, 69, 71, 142, 144, 144, 147, 203, 206, 211, 211, 216, 217, 223, 224, 226, 311, 311, 316]}, "dispersion_cm-1": {"(ζ, 0, 0)": {"ζ = 0": [0, 0, 0, 50, 51, 54, 59, 75, 76, 128, 130, 172, 202, 208, 212, 215, 216, 217, 224, 225, 232, 308, 311, 312], "ζ = 1/8*": [18, 25, 43, 55, 57, 58, 67, 73, 74, 131, 133, 167, 199, 207, 211, 215, 217, 219, 224, 224, 231, 305, 311, 315], "ζ = 1/4": [33, 47, 56, 60, 62, 67, 69, 77, 83, 144, 145, 156, 196, 207, 211, 215, 216, 219, 225, 225, 229, 305, 310, 320], "ζ = 3/8*": [45, 54, 55, 57, 58, 62, 67, 81, 108, 144, 163, 164, 198, 207, 212, 214, 214, 216, 222, 224, 228, 307, 308, 319], "ζ = 1/2": [51, 51, 53, 54, 56, 58, 76, 76, 128, 130, 172, 173, 203, 206, 207, 213, 215, 215, 219, 225, 225, 307, 311, 316]}, "(0, ζ, 0)": {"ζ = 0": [0, 0, 0, 50, 51, 54, 59, 75, 76, 128, 130, 172, 202, 208, 212, 215, 215, 217, 223, 225, 234, 300, 308, 322], "ζ = 1/8*": [9, 12, 22, 48, 52, 57, 60, 71, 79, 119, 138, 171, 201, 207, 213, 215, 215, 217, 223, 225, 234, 300, 308, 323], "ζ = 1/4*": [18, 25, 43, 45, 53, 60, 62, 67, 81, 108, 145, 167, 198, 204, 214, 215, 215, 217, 224, 227, 234, 300, 308, 324], "ζ = 3/8*": [26, 37, 40, 53, 57, 60, 62, 73, 81, 95, 151, 162, 197, 202, 214, 215, 216, 217, 225, 229, 234, 300, 308, 324], "ζ = 1/2": [33, 34, 47, 48, 53, 60, 76, 78, 78, 84, 155, 158, 196, 202, 214, 215, 216, 216, 225, 230, 234, 300, 308, 325]}, "(0, 0, ζ)": {"ζ = 0": [0, 0, 0, 50, 51, 54, 59, 75, 76, 128, 130, 172, 202, 208, 215, 215, 217, 217, 219, 224, 234, 300, 312, 318], "ζ = 1/8*": [16, 16, 28, 50, 50, 55, 59, 70, 71, 133, 135, 166, 204, 208, 215, 215, 217, 217, 220, 223, 234, 300, 312, 318], "ζ = 1/4*": [31, 31, 47, 48, 54, 55, 59, 60, 60, 143, 146, 150, 208, 209, 215, 216, 216, 216, 221, 222, 232, 300, 310, 317], "ζ = 3/8*": [42, 42, 45, 46, 49, 50, 55, 58, 82, 130, 152, 154, 210, 211, 215, 215, 216, 217, 218, 222, 232, 300, 309, 316], "ζ = 1/2": [43, 44, 44, 45, 49, 49, 54, 56, 104, 110, 155, 157, 211, 213, 214, 215, 215, 217, 217, 220, 232, 300, 308, 316]}}, "density_of_states": {"bin_width_cm-1": 20, "percent_of_modes": [0, 2, 17, 14, 2, 2, 4, 8, 1, 3, 21, 14, 0, 0, 0, 12, 0]}, "mean_frequency_cm-1": 162, "mean_frequency_by_element_cm-1": {"In": 121, "As": 175, "P": 284}, "debye_temperature_of_the_mean_frequency_K": 310, "widest_gap_cm-1": 66, "branch_groups": [{"branches": 12, "range_cm-1": [0, 173], "kinetic_energy_percent": {"In": 76, "As": 21}}, {"branches": 9, "range_cm-1": [190, 234], "kinetic_energy_percent": {"As": 71, "In": 28}}, {"branches": 3, "range_cm-1": [300, 325], "kinetic_energy_percent": {"P": 88, "In": 11}}], "zero_point_energy_meV_per_atom": 30.1, "vibrational_free_energy_meV_per_atom": {"50 K": 29, "100 K": 24, "200 K": 2, "298 K": -31, "600 K": -175, "1000 K": -426}, "vibrational_entropy_J_per_K_mol_atoms": {"50 K": 5.8, "100 K": 14.3, "200 K": 27.6, "298 K": 36.7, "600 K": 53.5, "1000 K": 66.2}, "isochoric_heat_capacity_J_per_K_mol_atoms": {"50 K": 8.7, "100 K": 16.0, "200 K": 21.8, "298 K": 23.4, "600 K": 24.5, "1000 K": 24.8}, "isochoric_specific_heat_at_298_K_J_per_g_K": 0.262, "mean_on_site_force_constant_N_per_m": {"In": 134, "As": 156, "P": 157}, "rms_displacement_along_one_axis_at_298_K_Å": {"In": 0.11, "As": 0.102, "P": 0.1}, "rms_displacement_along_one_axis_at_0_K_Å": {"In": 0.042, "As": 0.042, "P": 0.05}, "rms_displacement_by_axis_at_298_K_Å": {"In": {"a": 0.11, "b": 0.11, "c": 0.111}, "As": {"a": 0.102, "b": 0.102, "c": 0.103}, "P": {"a": 0.098, "b": 0.1, "c": 0.102}}}, "structure": {"cell": {"a": 4.264, "b": 8.531, "c": 6.032}, "sites": [["In", "1a", 0, 0, 0], ["In", "1b", 0, 0.5, 0.0151], ["In", "2h", 0.5, 0.2559, 0.4998], ["As", "1c", 0.5, 0, 0.2544], ["As", "2g", 0, 0.2536, 0.7538], ["P", "1d", 0.5, 0.5, 0.2532]], "relaxed_in": "r²SCAN+rVV10", "starting_structure": "a calculated one from the Materials Project"}, "ground_state": {"method": "r²SCAN+rVV10", "program": "dft", "energy_above_hull_meV_per_atom": 2, "magnetic_order": "none"}, "notes_on_the_results": {"notes": ["The zone's boundary is listed only where a wave doubles the cell. The softest mode there has 62% of its kinetic energy on In and 38% on As, and moves the atoms mostly along a.", "The remaining notes are on the crystal's structure and ground state.", "In r²SCAN+rVV10, a gap as narrow as this crystal's is often half the real one, or less."]}, "run_times": {"this_property": ["r²SCAN+rVV10 single point (8 atoms, 256 k-points): 31 s on 4 vCPUs (AMD EPYC).", "r²SCAN+rVV10 single point, 66 runs: from 10 s (8 atoms, 256 k-points) to 74 s (16 atoms, 128 k-points) on 16 vCPUs, summing to 33 min.", "r²SCAN+rVV10 single point, 26 runs (32 atoms): from 38 s to 1.9 min (both of those: 64 k-points) on 16 vCPUs, summing to 29 min.", "r²SCAN DFPT permittivity and Born charges with their ground state (8 atoms, 180 k-points, further k-points of its own for the field's response): 1.7 min on 16 vCPUs (Intel Xeon).", "phonopy, phonon spectrum and thermal properties from given force constants (8 atoms): 2 s on 4 vCPUs (AMD EPYC).", "phonopy, phonon density of states from given force constants (8 atoms): 2 s on 4 vCPUs (AMD EPYC).", "phonopy, phonon dispersion from given force constants (8 atoms): 2 s on 4 vCPUs (AMD EPYC).", "Together these used 17 vCPU-hours."]}}